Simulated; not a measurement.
{"formula": "Mn2FeI6", "space_group": "C2/m", "property": "band gap", "method": {"name": "HSE06, without phonons or spin–orbit coupling, but for the values that name the coupling", "program": "dft", "known_error": "In our tests on 44 magnetic insulators of 3d metals, HSE06 missed the measured gap, mostly an edge of absorption, by 0.7 eV on average, and was usually too wide."}, "notes": ["Whether the gap is direct is judged in the zone of the magnetic cell, which is twice as large as the crystal's primitive cell and folds its bands.", "Excitations within a partly filled d shell can absorb light far below this gap.", "That is with the moments along c, and is only an estimate, since a magnet's band edges may be other states in the two methods.", "The remaining notes are on the crystal's structure and ground state.", "r²SCAN+U+rVV10 can choose the wrong magnetic order, or give one to a crystal that really has none.", "With a U, an order of the d orbitals can distort a crystal far more than it really does."], "caution": "The crystal's structure or ground state is in some doubt; see the notes after the results.", "structure": {"cell": {"a": 7.095, "b": 12.411, "c": 6.83, "beta": 90.18}, "sites": [["Mn", "4g", 0, 0.3314, 0], ["Fe", "2a", 0, 0, 0], ["I", "4i", 0.327, 0, 0.2406], ["I", "8j", 0.1644, 0.1647, 0.7571]], "relaxed_in": "r²SCAN+U+rVV10 (U = 1.7 eV on Mn and 2.5 eV on Fe)", "starting_structure": "a calculated one from the Alexandria database"}, "values": {"band_gap_eV": 3.01, "gap_type": "direct", "least_direct_gap_eV": 3.01, "band_gap_with_spin_orbit_eV": 2.85, "sizes_of_the_largest_moments_within_atomic_spheres_μB": {"Mn": 4.61, "Fe": 3.66}}, "ground_state": {"method": "r²SCAN+U+rVV10", "program": "dft", "energy_above_hull_meV_per_atom": 1, "band_gap_eV": 2.37, "band_gap_with_spin_orbit_eV": 2.21, "magnetic_order": "antiferromagnetic"}, "notes_on_the_results": {"notes": ["The gap with spin–orbit coupling is HSE06's, less the 0.16 eV that the coupling takes from the gap in r²SCAN+U+rVV10 on this structure.", "The remaining notes are on the crystal's structure and ground state.", "The crystal's structure is within 0.1 Å of space group P-31m.", "The crystal's relaxation began in space group P-31m with 9 atoms in the primitive cell, and didn't keep that symmetry.", "The ground state's band edges weren't searched for again with spin–orbit coupling, so its gap with that may be too wide."]}, "run_times": {"this_property": ["HSE06 single point with band energies (18 atoms, 18 k-points, bands at 10 k-points, spin-polarised): 4.2 min on 32 vCPUs (Intel Xeon)."]}}